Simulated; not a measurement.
{"formula": "Na2Ge3P3", "space_group": "C2/m", "property": "elastic stiffness", "method": {"name": "r²SCAN, from the stresses under strains of about 1% with the atoms relaxed, at 0 K", "program": "dft", "known_error": "In our tests of r²SCAN on semiconductors and insulators without moments, the bulk modulus was typically 6% from the measured one (167 crystals), and the shear modulus 4%, mostly too high (57)."}, "notes": ["The constants are the independent ones, in Voigt's notation, with x along a and y in the plane of a and b.", "The first three moduli are a polycrystal's, as Hill's means of Reuss's and Voigt's bounds, and they give the sound speeds and the Debye temperature. The hydrostatic bulk modulus is a single crystal's, in the limit of zero pressure. The minimum conductivity is Cahill's estimate of what vibrations alone would carry in the same solid fully disordered, at high temperature, and isn't the crystal's.", "An elastically stable crystal can still have unstable vibrations.", "The remaining notes are on the crystal's structure and ground state.", "The gap in r²SCAN is typically 20 to 30% too narrow, by our tests."], "caution": "Some of these results are doubtful; see the notes after them.", "structure": {"cell": {"a": 17.614, "b": 3.615, "c": 11.374, "beta": 93.06}, "sites": [["Na", "4i", 0.1531, 0, 0.0345], ["Na", "4i", 0.1674, 0, 0.3608], ["Ge", "4i", 0.01, 0, 0.207], ["Ge", "4i", 0.0433, 0, 0.5885], ["Ge", "4i", 0.3273, 0, 0.2376], ["P", "4i", 0.2522, 0, 0.804], ["P", "4i", 0.373, 0, 0.4373], ["P", "4i", 0.4356, 0, 0.1288]], "relaxed_in": "r²SCAN", "starting_structure": "a calculated one from the Open Quantum Materials Database"}, "values": {"bulk_modulus_GPa": 34.4, "shear_modulus_GPa": 21.3, "young_modulus_GPa": 53.0, "poisson_ratio": 0.24, "elastically_stable": true, "elastic_constants_GPa": {"C11": 45.8, "C12": 15.0, "C13": 21.7, "C22": 136, "C23": 15.3, "C33": 55.9, "C44": 18.5, "C55": 21.4, "C66": 21.0, "C15": 2.7, "C25": 6.7, "C35": 10.9, "C46": 8.6}, "density_g_per_cm3": 3.28, "hydrostatic_bulk_modulus_GPa": 30.9, "bulk_modulus_bounds_GPa": [30.9, 37.9], "shear_modulus_bounds_GPa": [18.1, 24.5], "universal_anisotropy_index": 2.0, "bulk_over_shear_modulus": 1.61, "young_moduli_along_x_y_z_GPa": [36.6, 128, 41.0], "linear_compressibilities_along_x_y_z_per_TPa": [14.8, 4.79, 12.8], "longitudinal_sound_speed_km_per_s": 4.38, "transverse_sound_speed_km_per_s": 2.55, "mean_sound_speed_km_per_s": 2.83, "debye_temperature_K": 298, "minimum_lattice_thermal_conductivity_W_per_m_K": 0.66}, "ground_state": {"method": "r²SCAN", "program": "dft", "energy_above_hull_meV_per_atom": 0, "magnetic_order": "none"}, "notes_on_the_results": {"notes": ["The crystal is so anisotropic that its polycrystal's shear modulus, and what follows from that, is only a rough guide."]}, "run_times": {"this_property": ["r²SCAN relaxation in a fixed cell for the elastic constants, 9 runs (16 atoms, 60 k-points): from 13 s (5 steps) to 36 s (7 steps) on 16 vCPUs (AMD EPYC), summing to 3.3 min."]}}